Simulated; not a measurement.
{"formula": "Cu2O", "space_group": "Fd-3m", "property": "band gap", "method": {"name": "HSE06, without phonons or spin–orbit coupling, but for the values that name the coupling", "program": "dft", "known_error": "In our tests on 80 compounds of Cu or Ag, HSE06 missed the measured gap by 0.35 eV on average, and was usually too narrow."}, "notes": ["The remaining notes are on the crystal's structure and ground state.", "r²SCAN binds monovalent Cu in oxides too weakly against divalent Cu and the metal, by about 0.1 eV for each Cu atom in our test against measurement. So it makes Cu₂O unstable against CuO and Cu, though the real one is stable."], "caution": "The crystal's structure or ground state is in some doubt; see the notes after the results.", "values": {"band_gap_eV": 2.65, "gap_type": "direct", "valence_top_at": "Γ", "conduction_bottom_at": "Γ", "least_direct_gap_eV": 2.65, "band_gap_with_spin_orbit_eV": 2.57}, "measured": ["Measured on Cu2O (phase not stated): band gap 2.1 eV (low temperature, from exciton series, optical absorption).", "Measured on Cu2O (Pn-3m): band gap 2.1 eV (298 K).", "Measured on Cu2O (Pn-3m): band gap 2.17 eV (0 K).", "Measured on Cu2O (cuprite, Pn-3m): band gap 2.17 eV.", "Measured on Cu2O (Pn-3m): band gap 2.1 eV (direct)."], "structure": {"origin_choice": 2, "cell": {"a": 8.374}, "sites": [["Cu", "16c", 0, 0, 0], ["O", "8a", 0.125, 0.125, 0.125]], "relaxed_in": "r²SCAN", "starting_structure": "a calculated one from the Open Quantum Materials Database"}, "ground_state": {"method": "r²SCAN", "program": "dft", "energy_above_hull_meV_per_atom": 241, "band_gap_eV": 1.28, "magnetic_order": "none"}, "notes_on_the_results": {"notes": ["The gap with spin–orbit coupling is HSE06's, less the 0.08 eV that the coupling takes from the gap in r²SCAN on this structure.", "The remaining notes are on the crystal's structure and ground state.", "Another structure of this formula, a measured one (COD 9007497) in space group Pn-3m, lies 215 meV per atom below the crystal."]}, "run_times": {"this_property": ["HSE06 single point with band energies (6 atoms, 5×5×5 k-mesh, bands at 1 k-point): 19 s on 16 vCPUs (AMD EPYC).", "r²SCAN+SOC single point with band energies (6 atoms, 4×4×4 k-mesh, with a search for the band edges over many further k-points): 4 s on 16 vCPUs (AMD EPYC).", "Together these used 6.1 vCPU-minutes.", "Of these, the runs added for a study of the band edges with spin–orbit coupling (methods run: r²SCAN+SOC) used 64 vCPU-seconds.", "A calculation may also rest on runs that weren't added for it."]}}